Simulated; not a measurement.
{"formula": "C12H14CaN8", "space_group": "P2_1/c", "property": "band gap", "method": {"name": "HSE06, without phonons or spin–orbit coupling, but for the values that name the coupling", "program": "dft"}, "notes": ["HSE06's band edges were sought on its k-mesh, at points where the ground state's bands lie at or near their edges, and where its own levels pointed to a narrower gap. So a place that symmetry doesn't fix is usually taken from those bands, and is only rough.", "Coordinates of k are in the reciprocal axes of the conventional cell."], "values": {"band_gap_eV": 5.21, "gap_type": "indirect", "valence_top_at": "Γ", "conduction_bottom_at": "near k = (0.16, 0, −0.54)", "least_direct_gap_eV": 5.27, "least_direct_gap_at": "Γ", "band_gap_with_spin_orbit_eV": 5.21}, "structure": {"cell": {"a": 8.862, "b": 8.554, "c": 10.191, "beta": 114.61}, "sites": [["Ca", "2a", 0, 0, 0], ["C", "4e", 0.0912, 0.2216, 0.7619], ["C", "4e", 0.1972, 0.0658, 0.3729], ["C", "4e", 0.2081, 0.1784, 0.4734], ["C", "4e", 0.2797, 0.6949, 0.1713], ["C", "4e", 0.3627, 0.6623, 0.5402], ["C", "4e", 0.4308, 0.6371, 0.1881], ["N", "4e", 0.1222, 0.1301, 0.2374], ["N", "4e", 0.14, 0.1849, 0.9019], ["N", "4e", 0.2387, 0.6791, 0.5791], ["N", "4e", 0.4815, 0.7297, 0.1044], ["H", "4e", 0.032, 0.1384, 0.6758], ["H", "4e", 0.1968, 0.654, 0.2171], ["H", "4e", 0.2385, 0.5544, 0.889], ["H", "4e", 0.2581, 0.1704, 0.5895], ["H", "4e", 0.3696, 0.574, 0.4674], ["H", "4e", 0.4154, 0.2101, 0.4143], ["H", "4e", 0.5057, 0.5407, 0.249]], "relaxed_in": "r²SCAN+rVV10", "starting_structure": "a measured one from the Crystallography Open Database"}, "ground_state": {"method": "r²SCAN+rVV10", "program": "dft", "energy_above_hull_meV_per_atom": 163, "band_gap_eV": 4.33, "magnetic_order": "none"}, "notes_on_the_results": {"notes": ["Spin–orbit coupling doesn't change the gap in r²SCAN on this structure, and so is taken not to change HSE06's."], "on_the_method": {"known_error": "In our tests on crystals other than halides to which it gave 4 to 6 eV, HSE06 missed 14 measured band gaps by 0.4 eV on average, nearly always too narrow, and 28 edges of absorption by as much, either way."}}, "run_times": {"this_property": ["HSE06 single point with band energies (70 atoms, 12 k-points, bands at 7 k-points): 50 s on 32 vCPUs (AMD EPYC).", "r²SCAN single point, 2 runs (70 atoms): 9 s (16 k-points) and 18 s (60 k-points) on 16 vCPUs (AMD EPYC).", "r²SCAN single point with band energies, 3 runs (70 atoms, 16 k-points): from 14 s (bands at 15 k-points) to 35 s (bands at 59 k-points) on 16 vCPUs (AMD EPYC), summing to 63 s.", "r²SCAN+SOC single point with band energies (70 atoms, 16 k-points, with a search for the band edges over many further k-points): 52 s on 16 vCPUs (AMD EPYC).", "Together these used 65 vCPU-minutes.", "Of these, the runs added for a study of the band edges with spin–orbit coupling (methods run: r²SCAN, r²SCAN+SOC) used 38 vCPU-minutes.", "A calculation may also rest on runs that weren't added for it."]}}